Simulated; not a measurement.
{"formula": "CeAl2", "space_group": "Fd-3m", "property": "the elastic constants, and the bulk, shear and Young's moduli", "method": {"name": "small strains, starting from the crystal as relaxed in AM05", "program": "VASP 6.6.1", "run_in": "AM05", "as_run": ["VASP strained the relaxed crystal, in AM05."], "in_general": "The cell is strained slightly along each independent direction, its atoms are relaxed, and the elastic constants are read from the stresses, in the ground state's own method and magnetic order. The moduli are Hill's means for a dense polycrystal at 0 K. They say how a perfect crystal gives at first, and nothing of when it yields or breaks. Our DFT code, VASP or ABINIT gives the forces and stresses, and our own scripts fit the constants to them. Outside our DFT code they also relax the atoms, and they correct VASP's stress for its cutoff."}, "notes": ["VASP strained the relaxed crystal, in AM05."], "values": {"bulk_modulus_in_GPa": 78, "shear_modulus_in_GPa": 53, "Young's_modulus_in_GPa": 130}, "structure": {"origin_choice": 2, "cell": {"a": 7.867}, "sites": [["Ce", "8a", 0.125, 0.125, 0.125], ["Al", "16d", 0.5, 0.5, 0.5]], "relaxed_in": "AM05", "starting_structure": "a measured one from the Crystallography Open Database"}, "notes_on_the_results": {"notes": ["Elastic constants in GPa (atoms relaxed under strains of about 2%): C₁₁ = 173, C₁₂ = 30.5, C₄₄ = 43.3.", "A polycrystal, by Hill's mean: bulk modulus 78.1 GPa, shear modulus 52.9 GPa, Young's modulus 130 GPa, Poisson's ratio 0.22."]}, "run_times": {"this_calculation": ["The learned potential PET-OMat, finite-difference Hessian to precondition DFT's relaxation, 3 runs (6 atoms): 1 to 10 s each on 4 vCPUs (AMD EPYC), summing to 21 s.", "VASP, AM05 relaxation in a fixed cell for the elastic constants, 3 runs (6 atoms, 12×12×12 k-mesh, spin-polarised): from 75 s (1 step) to 11 min (3 steps) on 16 vCPUs, summing to 23 min.", "Together these used 6.1 vCPU-hours."]}}